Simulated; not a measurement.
{"formula": "KTlReF6", "space_group": "P-31c", "property": "effective masses", "method": {"name": "r²SCAN without spin–orbit coupling or phonons, as the bare bands' conductivity masses, averaged over each edge's carriers at 300 K", "program": "The DFT code and BoltzTraP2 26.3.1", "known_error": "We have no test on magnets or on bands as narrow as its holes', whose masses depend strongly on the functional, and whose real carriers often hop as small polarons."}, "notes": ["A carrier's mass is the harmonic mean over directions.", "The distance to the next band is the least at one k-point, among the states within 0.1 eV of the edge.", "A density-of-states mass is that of one band with both spins which would hold as many carriers.", "Spin–orbit coupling on its heavy atoms can change the masses markedly.", "The moments are held in their order, which a real crystal may have lost at 300 K. Another order, even of nearly the same energy, can halve or double a heavy mass.", "Coordinates of k are in the reciprocal axes of the conventional cell.", "The remaining notes are on the crystal's structure and ground state.", "With spin–orbit coupling a gap in r²SCAN is usually too narrow, so it needn't be nearer the real one than the gap without.", "The magnetic orders were compared without spin–orbit coupling, which is strong on Re, and can change which is lowest.", "r²SCAN can choose the wrong magnetic order, or give one to a crystal that really has none."], "caution": "The crystal's structure or ground state is in some doubt; see the notes after the results.", "structure": {"cell": {"a": 6.487, "c": 9.301}, "sites": [["K", "2c", "1/3", "2/3", 0.25], ["Tl", "2b", 0, 0, 0], ["Re", "2d", "2/3", "1/3", 0.25], ["F", "12i", 0.079, 0.4144, 0.6344]], "relaxed_in": "r²SCAN", "starting_structure": "a calculated one from the Alexandria database"}, "values": {"electron_mass_mₑ": 2.4, "electron_masses_by_direction_mₑ": {"in the ab plane": 5.0, "along c": 1.2}, "electron_density_of_states_mass_mₑ": 1.5, "effective_density_of_conduction_states_at_300_K_per_cm3": 4.5e+19, "conduction_bottom_at": "Γ", "distance_to_the_next_conduction_band_of_its_spin_eV": 0.17, "distance_to_the_conduction_bottom_of_the_other_spin_eV": 0.45, "hole_mass_mₑ": 5.6, "hole_masses_by_direction_mₑ": {"in the ab plane": 5.7, "along c": 5.5}, "hole_density_of_states_mass_mₑ": 4.1, "effective_density_of_valence_states_at_300_K_per_cm3": 2.1e+20, "valence_top_at": "near k = (0.67, −0.33, 0.25)", "distance_to_the_next_valence_band_of_its_spin_eV": 0.02, "distance_to_the_valence_top_of_the_other_spin_eV": 2.4}, "ground_state": {"method": "r²SCAN", "program": "dft", "energy_above_hull_meV_per_atom": 38, "magnetic_order": "ferromagnetic", "kind_of_order_is_decided_in_this_method": false}, "notes_on_the_results": {"notes": ["The remaining notes are on the crystal's structure and ground state.", "The magnetic order is undecided, since the lowest states are too close to rank with confidence.", "The gap depends on the order: in r²SCAN and on the same k-points, another state, with opposed spins and no net moment, has a gap that is 0.21 eV wider.", "Without a U, the gap in r²SCAN of a compound with moments on an open d shell can be several times too narrow."]}, "run_times": {"this_property": ["r²SCAN single point with band energies, 6 runs (18 atoms, 144 k-points, spin-polarised): from 10 s (bands at 1 k-point) to 53 s (bands at 320 k-points) on 16 vCPUs, summing to 2.9 min.", "BoltzTraP2, band interpolation and Boltzmann transport (18 atoms, 13 bands, 170 irreducible k-points): 10 s on 4 vCPUs (AMD EPYC).", "Together these used 47 vCPU-minutes."]}}